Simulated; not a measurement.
{"formula": "Ta4Nb3Re", "space_group": "P4/mmm", "property": "orbital make-up of the electronic states", "method": {"name": "r²SCAN, with Löwdin's projections of the states", "program": "our DFT code", "known_error": "In our tests on 61 crystals, our DFT code and VASP agreed within 0.05 eV on a centre and 1 point on a share nine times in ten, but another choice of orbitals often changes a share by 10 to 60% of itself, and typically moves a centre by 0.1 eV, or by 0.3 for an early metal's d and 0.7 for a metal's p."}, "notes": ["Our DFT code projects the states on free atoms' orbitals, made orthogonal by Löwdin's method, and our own script averages over energy, so counts and shares are approximate.", "A shell's centre is the mean energy of the middle 80% of its filled states, over all its element's atoms, and its marks are the means around their 10% and 90% points. Its count includes its share of the bonds, so a formally empty shell has one too.", "Energies are from the Fermi level, and states are counted down to −12 eV, or −17 for Ta 5d and Nb 4d. A shell may have gaps between its marks, so its centre is a mean and needn't be a level. Weight in a distant band can pull a mark far out, and the centre too.", "Densities of states are of both spins, and are converged to about 5%, except beside narrow peaks and in dips. Those at the Fermi level are averaged over about 0.1 eV, so beside a steep edge they take in its tail.", "The rest of the states lies in shells that aren't named, such as most elements' outer s, or in no orbital, as between the atoms. Most metals' empty p shells aren't projected on, so their neighbours' counts and shares take in part of that weight.", "These states are calculated without spin–orbit coupling, which would split Re 5d and Ta 5d."], "structure": {"cell": {"a": 3.25, "c": 13.261}, "sites": [["Ta", "2g", 0, 0, 0.1277], ["Ta", "2g", 0, 0, 0.3823], ["Nb", "1c", 0.5, 0.5, 0], ["Nb", "2h", 0.5, 0.5, 0.2524], ["Re", "1d", 0.5, 0.5, 0.5]], "relaxed_in": "r²SCAN", "starting_structure": "a calculated one from the Alexandria database"}, "values": {"filled_shells": {"Ta 5d": {"electrons_per_atom": 3.9, "centre_eV": -1.92, "lower_mark_eV": -4.0, "upper_mark_eV": -0.4}, "Nb 4d": {"electrons_per_atom": 4.3, "centre_eV": -1.73, "lower_mark_eV": -3.7, "upper_mark_eV": -0.3}, "Re 5d": {"electrons_per_atom": 6.0, "centre_eV": -2.58, "lower_mark_eV": -4.5, "upper_mark_eV": -0.9}}, "states_at_the_fermi_level_per_eV_per_atom": 0.98, "mean_states_per_eV_per_atom_in_ranges_from_the_fermi_level": {"−1.5 to 0 eV": 1.35, "−0.3 to 0 eV": 1.18, "0 to 0.3 eV": 0.85, "0 to 1.5 eV": 0.53}, "shares_at_the_fermi_level_percent": {"Ta 5d": 41, "Nb 4d": 39, "Re 5d": 4, "the rest": 15}, "states_at_the_fermi_level_per_eV_per_atom_of_its_element": {"Ta 5d": 0.81, "Nb 4d": 1.04, "Re 5d": 0.32}}, "ground_state": {"method": "r²SCAN", "program": "our DFT code", "energy_above_hull_meV_per_atom": 24, "magnetic_order": "none"}, "notes_on_the_results": {"notes": ["Within 1.5 eV of the Fermi level the density of states, per eV and atom and averaged over about 0.1 eV, is highest (1.50) at −1.20 eV. Within 1.5 eV of the Fermi level it is lowest (0.31) at +1.00 eV."]}, "run_times": {"this_property": ["Our DFT code, r²SCAN single point with density of states (8 atoms, 363 k-points, 2,000-point k-mesh for the density of states): 21 s on 16 vCPUs (Intel Xeon)."]}}